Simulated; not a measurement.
{"material": "amorphous SiO₂/largely crystalline HfO₂ with an oxide layer of 50% Be and 50% Y", "family": "dipole layers between amorphous silica and largely crystalline hafnia", "design": {"dopant": "Be", "codopant": "Y", "share": 50}, "added_cations_1e14_per_cm2": {"Be": 3.63, "Y": 3.63}, "method": "Learned potentials made this structure. NEP89 quenched the two films, and PET-MAD relaxed them, and then, with every mass set to 25 u, melted the middle of the stack at 5000 K, held it at 3200 K for 4.5 ps, cooled it to 1400 K in 9 ps and then to 100 K, and relaxed it. r²SCAN at 500 eV (PAW, Γ point, dipole correction) then relaxed it for up to 12 steps, towards 0.12 eV/Å. Atoms tagged 0 stayed where the potentials put them, and those tagged 2 moved as one body. The undoped stacks' and crystalline oxides' values were calculated beforehand in the DFT code, with the same PAW files. A threshold shift is the vacuum step of a blank, which is the same stack with a layer of HfO₂, less this stack's.", "check_against_measurements": "This method missed its check: for six elements, differences between mean shifts were 0.32 V off, where 0.25 was allowed and predicting no change gives 0.44. That supports a large change's direction, and not its size. The other quantities are unchecked. No measured shift was compared for Be. Measured with Y alone, in other stacks: −0.14 V for 0.1 nm of its oxide, and −0.22 V for 0.7 nm (Zheng et al., IEEE Transactions on Electron Devices, 2022).", "limits": "There is no silicon channel, gate metal or fixed charge, and the layer was put at the interface by hand. The potentials have no explicit long-range electrostatics. PET-MAD's energies favour large dipoles more than r²SCAN's do, so it probably exaggerates differences between layers. The slab's free faces can set its gap. The melt's height is fixed by an assumed volume for each oxide, which the added thickness mostly repeats.", "note": "This is one small glass. Its step scatters from glass to glass by 0.6 to 1.2 V, depending on the layer, so only the mean of many is a prediction. A state's shares are as the DFT code divides it among the atoms, and another division would give other shares.", "zero_of_the_shifts": "The blank only adds HfO₂ to HfO₂, which should shift nothing, yet its vacuum step lies 0.26 ± 0.05 V from that of the stack with no layer, for an unknown cause. So the zero of these shifts is unsure by about that much, and those from the blank were mostly more negative than the measured ones. This layer's mean shift is negative from the blank and positive from the stack with no layer, so the calculation doesn't show which way it moves a threshold.", "threshold_shift_of_all_cells_V": {"mean": -0.148, "standard_error": 0.07, "cells": 128, "mean_from_the_stack_with_no_layer": 0.117}, "r2SCAN": {"vacuum_step_hafnia_less_silica_eV": -1.642, "slab_gap_eV": 3.379, "highest_filled_state_shares": {"O": 0.88, "Si": 0.0, "Hf": 0.01, "Y": 0.08, "Be": 0.03}, "lowest_empty_state_shares": {"O": 0.41, "Si": 0.0, "Hf": 0.59, "Y": 0.0, "Be": 0.0}, "threshold_shift_V": 0.024, "largest_force_left_eV_per_angstrom": 0.118, "dopants": {"Be": {"effective_coordination_number": 2.92, "oxygen_bond_angstrom": 1.545, "share_of_its_oxygens_on_Si": 0.75, "share_of_its_oxygens_on_Hf": 0.25}, "Y": {"effective_coordination_number": 5.6, "oxygen_bond_angstrom": 2.273, "share_of_its_oxygens_on_Si": 0.36, "share_of_its_oxygens_on_Hf": 0.73}}, "Si_O_Si_bridges": 41, "oxygens_on_one_Si": 14, "O_O_bonds": 0}, "structure_from_the_learned_potentials": {"cell_angstrom": [10.5, 10.5, 28.0], "elements": "O O O O O O Si Si O Si Si O Si Si O O O Si O O O O O Si O Si O O O O O O Si O O Si Si Si O Si O O O O Si O O O Si O O Si Si Si O Si O O O Si O Si O O O Si O O O Si O O O Hf O Hf O O Hf O O O O O Hf Hf O O O O O O Hf O Hf O O O O Hf O O O O O O Hf Hf Hf Hf O O Hf O O O Hf Hf O O O Hf O O O Hf Hf Hf O Hf O O O Hf Hf O O Hf O O O O O Hf O O O Y Be O O Y Y O O O O Be O Be Y Be", "tags": "010010110101110000001111100001100101110110010101000011100010001111111111211221122212122212112112111122211112121122222122212122222121121112112111111111111111111111", "positions_angstrom": [[6.141, 8.973, 7.368], [0.363, 1.382, 14.277], [9.391, 1.949, 9.128], [10.166, 5.298, 6.322], [0.828, 7.775, 9.994], [6.963, 2.756, 8.48], [8.363, 3.202, 9.221], [3.311, 8.846, 13.495], [1.742, 6.793, 5.55], [4.518, 8.606, 10.543], [8.683, 5.002, 6.928], [8.873, 0.222, 11.163], [7.844, 3.136, 12.255], [5.278, 2.353, 15.312], [5.403, 3.307, 6.523], [3.148, 7.397, 7.727], [1.824, 9.548, 8.051], [3.17, 6.574, 6.322], [3.683, 3.306, 8.5], [4.172, 9.455, 9.117], [4.973, 0.528, 12.566], [8.716, 1.864, 12.942], [8.824, 7.617, 10.91], [3.492, 3.547, 10.133], [4.269, 7.052, 10.175], [0.199, 6.823, 6.072], [8.494, 9.266, 6.644], [4.538, 7.1, 5.594], [6.724, 8.22, 5.073], [3.763, 2.307, 11.192], [0.322, 3.174, 12.141], [7.877, 6.436, 6.707], [0.592, 8.653, 8.638], [2.036, 4.172, 10.446], [10.077, 9.801, 9.121], [9.035, 0.394, 9.604], [10.425, 7.413, 11.307], [5.827, 10.294, 13.745], [7.638, 0.006, 8.882], [7.26, 7.471, 11.351], [4.892, 8.982, 14.111], [3.407, 5.007, 6.574], [8.854, 4.558, 8.501], [0.271, 5.827, 11.693], [5.357, 8.448, 6.011], [8.212, 4.205, 13.397], [4.016, 9.436, 6.353], [6.316, 2.666, 12.217], [8.147, 7.855, 5.862], [7.968, 3.675, 6.242], [6.979, 1.038, 6.535], [7.304, 10.127, 7.356], [4.812, 2.124, 12.408], [5.269, 5.813, 9.954], [7.358, 10.067, 13.404], [4.506, 4.257, 7.489], [0.11, 7.644, 7.474], [5.345, 5.358, 8.403], [7.308, 7.163, 12.952], [3.329, 9.028, 7.801], [9.567, 7.525, 5.094], [6.842, 2.643, 6.87], [8.21, 3.566, 10.78], [2.441, 10.121, 14.152], [3.523, 8.881, 11.86], [1.113, 0.118, 15.001], [4.908, 5.346, 13.514], [6.668, 3.159, 15.56], [6.727, 6.172, 10.523], [1.214, 4.47, 11.833], [0.236, 8.357, 12.575], [4.357, 2.747, 13.914], [10.329, 3.682, 22.926], [1.575, 6.871, 18.805], [8.708, 5.461, 17.461], [10.328, 10.373, 21.4], [5.078, 9.254, 21.113], [6.835, 5.416, 19.213], [5.068, 6.74, 18.8], [5.077, 6.532, 20.914], [5.078, 4.003, 21.104], [6.826, 3.683, 22.923], [3.358, 2.708, 18.983], [8.578, 9.258, 21.107], [4.999, 1.535, 18.776], [6.828, 5.121, 21.394], [10.33, 6.489, 22.865], [10.326, 1.239, 22.877], [6.655, 2.697, 18.605], [1.577, 9.253, 21.108], [1.519, 2.971, 17.273], [1.506, 5.531, 17.235], [1.577, 7.78, 22.497], [3.376, 7.884, 18.966], [3.209, 4.167, 17.444], [8.579, 4.008, 21.111], [3.158, 0.181, 19.144], [10.294, 7.971, 19.032], [8.692, 2.976, 17.241], [6.831, 9.376, 17.704], [5.085, 1.282, 20.916], [8.578, 6.535, 20.911], [3.325, 8.929, 22.927], [6.91, 0.181, 19.304], [2.822, 7.524, 14.288], [5.742, 0.828, 15.002], [6.982, 4.399, 17.343], [1.578, 2.534, 22.502], [8.58, 6.864, 18.86], [5.077, 7.782, 22.5], [9.91, 6.948, 14.61], [6.976, 5.879, 15.69], [10.33, 5.119, 21.394], [3.328, 6.486, 22.869], [1.582, 6.53, 20.911], [10.326, 8.93, 22.924], [3.328, 10.367, 21.399], [10.241, 9.31, 17.421], [6.827, 6.489, 22.868], [6.828, 8.931, 22.926], [8.579, 1.287, 20.916], [1.557, 1.571, 18.766], [1.58, 4.001, 21.107], [8.512, 8.225, 17.227], [3.329, 3.68, 22.924], [3.329, 5.119, 21.394], [8.577, 7.785, 22.496], [5.079, 2.535, 22.498], [3.33, 1.238, 22.868], [8.53, 1.564, 18.763], [1.574, 1.28, 20.919], [5.059, 5.254, 17.339], [3.273, 5.387, 19.193], [6.828, 10.373, 21.401], [8.216, 6.013, 14.236], [10.423, 0.133, 19.046], [4.424, 2.543, 16.675], [8.578, 2.535, 22.503], [6.794, 7.963, 19.139], [10.303, 2.663, 19.107], [6.832, 1.24, 22.876], [5.207, 0.094, 17.424], [8.498, 0.262, 17.202], [10.37, 4.181, 17.653], [10.169, 4.275, 15.478], [3.272, 4.827, 15.445], [4.652, 4.527, 10.68], [1.324, 5.781, 14.915], [3.692, 4.5, 13.841], [10.494, 9.425, 15.128], [1.435, 0.327, 16.636], [8.916, 2.584, 15.14], [3.364, 9.354, 17.365], [2.204, 4.7, 13.116], [1.46, 8.208, 17.196], [5.249, 8.023, 17.084], [6.122, 8.653, 11.013], [10.318, 8.316, 14.026], [10.413, 5.435, 19.301], [8.252, 0.352, 12.478], [4.879, 6.506, 15.153], [10.407, 1.994, 12.892]]}, "structure_after_r2SCAN": {"cell_angstrom": [10.5, 10.5, 28.0], "elements": "O O O O O O Si Si O Si Si O Si Si O O O Si O O O O O Si O Si O O O O O O Si O O Si Si Si O Si O O O O Si O O O Si O O Si Si Si O Si O O O Si O Si O O O Si O O O Si O O O Hf O Hf O O Hf O O O O O Hf Hf O O O O O O Hf O Hf O O O O Hf O O O O O O Hf Hf Hf Hf O O Hf O O O Hf Hf O O O Hf O O O Hf Hf Hf O Hf O O O Hf Hf O O Hf O O O O O Hf O O O Y Be O O Y Y O O O O Be O Be Y Be", "tags": "010010110101110000001111100001100101110110010101000011100010001111111111211221122212122212112112111122211112121122222122212122222121121112112111111111111111111111", "positions_angstrom": [[6.141, 8.973, 7.368], [0.224, 1.694, 14.024], [9.391, 1.949, 9.128], [10.166, 5.298, 6.322], [0.806, 7.756, 9.972], [6.963, 2.756, 8.48], [8.359, 3.201, 9.201], [3.134, 9.061, 13.327], [1.742, 6.793, 5.55], [4.48, 8.62, 10.516], [8.683, 5.002, 6.928], [8.92, 0.272, 11.176], [7.602, 3.289, 12.155], [5.086, 2.574, 15.113], [5.403, 3.307, 6.523], [3.148, 7.397, 7.727], [1.824, 9.548, 8.051], [3.17, 6.574, 6.322], [3.683, 3.306, 8.5], [4.172, 9.455, 9.117], [4.791, 0.662, 12.391], [8.474, 2.006, 12.82], [8.74, 7.691, 10.79], [3.321, 3.647, 10.056], [4.22, 7.073, 10.154], [0.199, 6.823, 6.072], [8.494, 9.266, 6.644], [4.538, 7.1, 5.594], [6.724, 8.22, 5.073], [3.465, 2.399, 11.111], [0.129, 3.277, 11.828], [7.877, 6.436, 6.707], [0.592, 8.653, 8.638], [1.88, 4.364, 10.233], [10.077, 9.801, 9.121], [9.039, 0.397, 9.603], [10.317, 7.513, 11.242], [5.653, 10.472, 13.577], [7.638, 0.006, 8.882], [7.214, 7.483, 11.345], [4.705, 9.181, 13.972], [3.407, 5.007, 6.574], [8.854, 4.558, 8.501], [0.125, 5.944, 11.73], [5.357, 8.448, 6.011], [7.95, 4.348, 13.286], [4.016, 9.436, 6.353], [6.094, 2.786, 12.014], [8.147, 7.855, 5.862], [7.968, 3.675, 6.242], [6.979, 1.038, 6.535], [7.304, 10.127, 7.356], [4.597, 2.255, 12.246], [5.21, 5.823, 9.956], [7.18, 10.196, 13.271], [4.506, 4.257, 7.489], [0.11, 7.644, 7.474], [5.345, 5.358, 8.403], [7.38, 7.206, 12.932], [3.329, 9.028, 7.801], [9.567, 7.525, 5.094], [6.842, 2.643, 6.87], [8.102, 3.644, 10.709], [2.296, 10.365, 13.965], [3.403, 8.997, 11.722], [0.955, 0.443, 14.743], [4.685, 5.573, 13.192], [6.463, 3.366, 15.381], [6.656, 6.169, 10.56], [1.049, 4.561, 11.634], [0.147, 8.515, 12.453], [4.175, 2.93, 13.727], [10.119, 4.107, 22.584], [1.375, 7.27, 18.463], [8.526, 5.901, 17.103], [10.118, 10.797, 21.058], [4.868, 9.679, 20.771], [6.655, 5.826, 18.887], [4.858, 7.136, 18.457], [4.867, 6.957, 20.572], [4.868, 4.428, 20.762], [6.616, 4.108, 22.581], [3.11, 3.122, 18.692], [8.368, 9.682, 20.766], [4.746, 1.937, 18.455], [6.618, 5.546, 21.052], [10.12, 6.913, 22.524], [10.116, 1.664, 22.535], [6.426, 3.062, 18.341], [1.367, 9.678, 20.767], [1.287, 3.358, 16.921], [1.306, 5.917, 16.879], [1.367, 8.205, 22.155], [3.181, 8.284, 18.632], [2.991, 4.546, 17.138], [8.369, 4.432, 20.77], [2.94, 0.586, 18.814], [10.084, 8.381, 18.715], [8.47, 3.431, 17.018], [6.613, 9.758, 17.36], [4.875, 1.706, 20.574], [8.368, 6.96, 20.569], [3.115, 9.353, 22.586], [6.777, 0.546, 18.951], [2.63, 7.751, 14.107], [5.574, 1.045, 14.802], [6.775, 4.765, 17.089], [1.368, 2.958, 22.16], [8.374, 7.287, 18.519], [4.867, 8.206, 22.158], [9.85, 7.268, 14.577], [6.757, 6.079, 15.447], [10.12, 5.544, 21.052], [3.118, 6.911, 22.528], [1.372, 6.955, 20.57], [10.116, 9.355, 22.582], [3.118, 10.792, 21.057], [10.047, 9.71, 17.119], [6.617, 6.914, 22.526], [6.618, 9.356, 22.584], [8.369, 1.712, 20.574], [1.346, 1.97, 18.429], [1.37, 4.425, 20.766], [8.31, 8.672, 16.91], [3.119, 4.105, 22.583], [3.119, 5.543, 21.053], [8.367, 8.21, 22.154], [4.869, 2.96, 22.156], [3.12, 1.663, 22.527], [8.33, 1.959, 18.45], [1.364, 1.705, 20.577], [4.841, 5.594, 17.065], [3.04, 5.8, 18.864], [6.618, 10.798, 21.059], [8.293, 6.075, 14.283], [10.174, 0.551, 18.724], [4.184, 2.821, 16.435], [8.368, 2.959, 22.161], [6.58, 8.364, 18.8], [10.117, 3.081, 18.798], [6.622, 1.665, 22.535], [4.986, 0.455, 17.166], [8.344, 0.776, 16.763], [10.166, 4.595, 17.35], [9.829, 4.615, 15.126], [3.124, 5.083, 15.157], [4.501, 4.567, 10.648], [1.191, 6.007, 14.538], [3.532, 4.682, 13.593], [10.298, 9.794, 14.866], [1.26, 0.707, 16.358], [8.679, 2.688, 15.011], [3.176, 9.718, 17.024], [2.066, 4.728, 12.89], [1.256, 8.624, 16.911], [5.065, 8.38, 16.752], [6.06, 8.659, 11.034], [10.179, 8.578, 13.885], [10.211, 5.853, 18.965], [8.114, 0.48, 12.386], [4.765, 6.752, 14.8], [10.156, 2.171, 12.65]]}, "run_times": ["melt and quench of 2 cells with the learned potential PET-MAD, 64 runs (162 atoms): 2,547 to 5,842 s each on 4 vCPUs (AMD EPYC, Intel Xeon).", "r²SCAN relaxation, 128 runs (162 atoms): 96 to 943 s each on 16 vCPUs (AMD EPYC, Intel Xeon).", "HSE06 single point, 4 runs (162 atoms): 410 to 901 s each on 16 vCPUs (AMD EPYC, Intel Xeon)."]}